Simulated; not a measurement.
{"formula": "CoGa(BO3)2", "space_group": "R-3", "property": "band gap under pressure", "method": {"name": "r²SCAN+U (U = 2.3 eV on Co), from cells of slightly less and more volume with the shape and atoms relaxed, at 0 K", "program": "dft", "known_error": "In our tests of r²SCAN on nine mostly stiff crystals without moments, the gap's dE/d ln V was on average 1.0 eV from the measured one and its dE/dP 7 meV per GPa, though a soft crystal's error per GPa can be many times that."}, "notes": ["The remaining notes are on the crystal's structure and ground state.", "In a compound of low-spin Fe, Co or Ni without moments, the gap in r²SCAN+U can be too wide as well as too narrow."], "structure": {"cell": {"a": 4.515, "c": 13.955}, "sites": [["Co", "3a", 0, 0, 0], ["Ga", "3b", 0, 0, 0.5], ["B", "6c", 0, 0, 0.2535], ["O", "18f", 0.0064, 0.3076, 0.7482]], "relaxed_in": "r²SCAN+U (U = 2.3 eV on Co)", "starting_structure": "a calculated one from the Alexandria database"}, "values": {"gap_slope_with_pressure_meV_per_GPa": 17.5, "gap_slope_with_log_volume_eV": -3.86, "least_direct_gap_slope_with_log_volume_eV": -3.77, "hydrostatic_bulk_modulus_GPa": 220}, "ground_state": {"method": "r²SCAN+U", "program": "dft", "energy_above_hull_meV_per_atom": 29, "band_gap_eV": 2.83, "magnetic_order": "none"}, "notes_on_the_results": {"notes": ["With 2% less and more volume (steps of 0.02 in ln V), and the shape and atoms relaxed, the pressure changes by +4.60 and −4.20 GPa, which is a bulk modulus of 220 GPa. Each 1% of volume changes a by 0.24% and c by 0.52%.", "The r²SCAN+U gap changes by +77 meV when squeezed and by −77 meV when stretched, so dE/d ln V is −3.86 eV and dE/dP is 17.5 meV per GPa.", "The least direct gap changes by +75 meV when squeezed and by −75 meV when stretched, so its dE/d ln V is −3.77 eV and its dE/dP is 17.1 meV per GPa.", "The remaining notes are on the crystal's structure and ground state.", "The crystal's relaxation began in space group P-1 with 10 atoms in the primitive cell, and ended within 0.03 Å of the higher symmetry of space group R-3."]}, "run_times": {"this_property": ["r²SCAN+U relaxation in a fixed cell, 9 runs (10 atoms, 448 k-points): from 9 s (2 steps) to 31 s (4 steps) on 16 vCPUs, summing to 2.2 min.", "r²SCAN+U single point with band energies, 3 runs (10 atoms, 448 k-points): from 6 s (bands at 137 k-points) to 10 s (bands at 201 k-points) on 16 vCPUs (AMD EPYC), summing to 25 s.", "Together these used 42 vCPU-minutes."]}}